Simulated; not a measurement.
{"formula": "Zn2(TeO3)Br2", "space_group": "Pccn", "property": "barrier to an ion's migration", "of": {"ion": "Br", "charge": -1, "mechanism": "vacancy", "path": "the easiest"}, "method": {"name": "r²SCAN+rVV10 in a supercell, on paths from nudged elastic bands in the learned potential PET-MAD", "program": "The DFT code, with UPET 0.3.1 and ASE 3.30 for the paths", "known_error": "For halide vacancies in seven simple salts in our tests, plain r²SCAN missed measured barriers by about 0.15 eV on average, and made the fluorides' too low."}, "notes": ["The barrier is the least energy, above the lowest form of one isolated vacancy, at which the hops that were found join into an endless path. The energy to make the vacancy, its binding to other defects, and zero-point motion are left out.", "The supercell has 128 atoms and repeats every 13.0 Å, with the crystal's lattice held. The vacancy is made by removing Br⁻, against a uniform background charge, so no polaron goes with it.", "The potential's own figures and the neighbours at the saddle come from structures that the learned potential PET-MAD relaxed and DFT didn't. The potential was trained on r²SCAN, and has no notion of charge.", "An element's sites are numbered in the order in which the structure lists them.", "The search follows a limited number of forms and hops, and can miss a lower path.", "Fixed settings of the search for hops, unless a run says otherwise: BFGS relaxes the defect's forms to 0.015 eV/Å or for 150 steps, whichever comes first. Each hop is first relaxed halfway along, in up to 5 of the roomiest ways past the atoms in between. Only hops that may bear on a barrier, and a few more, get a band, by one of those ways. Another way gets one only if its middle lies below that band's top, so a lower way can be missed. A band starts with 5 to 9 images between its ends, and has springs of 1 eV/Å² and the improved tangent. FIRE moves it to 0.3 eV/Å or for 25 steps, and then, with its top image climbing and looser limits for the others, to 0.04 eV/Å or for 80 steps. A band that passes a resting place is split there. A top image that hasn't settled is then moved on its own, by BFGS. A hop is given up if its ends relax to other places, if over 0.12 eV/Å is left on its top image, or if an atom jumps over 2.2 Å between images. In a larger cell BFGS relaxes each form and saddle to 0.01 eV/Å or for 110 steps, with a saddle kept from moving along its unstable mode, or along its band if none is found. It counts as lost there if its fastest atom's distance to one of its 4 nearest neighbours changes by over 0.3 Å. Any band still running 120 minutes into the search is stopped, and so is any relaxation at 180 minutes.", "Fixed settings of the denser bands in PET-MAD: up to 12 hops that still have no saddle, and may decide the easiest path or the barrier that was asked for, get such bands from two starts, and keep the lower. Those have 7 to 35 images between their ends, whatever number the run has set, and springs of 5 eV/Å². FIRE moves them whole for up to 250 steps, and only then do their top images climb, by BFGS. They are given up 220 minutes into the search, and in this potential the search's other two limits on time are 180 minutes longer than usual.", "Fixed settings of DFT's correction of a hop: it takes up to 10 quasi-Newton steps, which start from the potential's force constants and move no atom over 0.2 Å. They end once the next is predicted to change the energy by under 0.02 eV, or 0.06 after the last that is allowed, and that change is added. A saddle whose first forces reach 0.15 eV/Å (rms) is also tested by a step off it, if any step is left.", "The values leave out spin–orbit coupling.", "The remaining notes are on the crystal's structure and ground state.", "The gap in r²SCAN+rVV10 is typically 20 to 30% too narrow, by our tests.", "With spin–orbit coupling a gap in r²SCAN+rVV10 is usually too narrow, so it needn't be nearer the real one than the gap without."], "caution": "Some of these results are doubtful; see the notes after them.", "structure": {"cell": {"a": 10.487, "b": 15.97, "c": 7.647}, "sites": [["Zn", "8e", 0.0089, 0.1078, 0.1591], ["Zn", "8e", 0.2361, 0.0237, 0.3998], ["Te", "8e", 0.0286, 0.0945, 0.7104], ["Br", "8e", 0.0877, 0.2122, 0.3471], ["Br", "8e", 0.2078, 0.6287, 0.4423], ["O", "8e", 0.0575, 0.0108, 0.3065], ["O", "8e", 0.0893, 0.0778, 0.94], ["O", "8e", 0.1895, 0.0535, 0.6447]], "relaxed_in": "r²SCAN+rVV10", "starting_structure": "a measured one from the Crystallography Open Database"}, "values": {"barrier_eV": 0.73, "path_crosses_the_crystal": "along c", "hops_calculated_in_DFT": [{"between": "Br1 and Br1", "length_Å": 4.01, "direction": "in the bc plane", "saddle_above_the_lowest_form_eV": 0.73}, {"between": "Br2 and Br2", "length_Å": 3.92, "direction": "in the ac plane", "saddle_above_the_lowest_form_eV": 0.9}], "energy_above_the_lowest_form_eV": {"Br1": 0.0, "Br2": 0.04}, "neighbours_of_the_moving_ion": {"at_the_limiting_saddle": "1 Zn at 2.58 Å, 1 more Zn at 3.21 Å and 3 O at 3.21 to 3.69 Å", "nearest_other_atom_there": "Te at 3.26 Å", "nearest_Zn_there_had_they_not_moved": "2.98 Å", "nearest_Zn_when_it_is_on_its_lattice_site": "1 at 2.35 Å"}, "by_the_learned_potential_alone": {"barrier_without_size_correction_eV": 0.74, "energies_along_the_limiting_hop_without_size_correction_eV": [0.0, 0.1, 0.74, 0.65, 0.55, 0.42, 0.26, 0.1, 0.01], "limiting_hop_bows_by_Å": 0.4}}, "ground_state": {"method": "r²SCAN+rVV10", "program": "dft", "energy_above_hull_meV_per_atom": 0, "magnetic_order": "none"}, "notes_on_the_results": {"notes": ["As the potential relaxes it in this supercell, without DFT, the vacancy is lowest at Br1. It is 0.12 eV higher at Br2 (1 atom of Zn has moved 1.1 Å).", "The potential, which knows no charge, moves atoms of another element by over 0.7 Å, so DFT also started the charged vacancy without that move. From both starts DFT left those atoms in the same places, to within 0.6 Å, though these needn't be where the potential put them.", "For the lowest vacancy, the limiting saddle and the other form, DFT's energy is that of a structure which the potential relaxed and DFT didn't, since DFT's forces on it were already small.", "The barrier isn't corrected for the strain between the defect and its periodic copies, which is often worth 0.1 eV. The potential's correction, from a cell of 256 atoms (15.3 Å), wasn't applied, since its energies shift there against each other by up to 0.19 eV, which for an anion's vacancy may come from a change of its charge in the potential, and not from strain.", "On the potential's vacancy and saddle, r²SCAN+rVV10 found forces of 0.04 eV/Å (rms), for which the change from relaxing, under 0.02 eV, was only estimated.", "Of 12 candidate hops, the potential has a finished band for 11. With no correction for the cell's size, it has the limiting hop's top at 0.74 eV. The lowest hops that this calculation left to the potential are one from Br1 to Br2, of 4.03 Å, with its top at 0.35 eV; one from Br1 to Br2, of 4.32 Å, at 0.97 eV; one from Br1 to Br1, of 3.61 Å in the ab plane, at 1.01 eV. Those with no finished band include one from Br2 to Br2, of 6.06 Å, whose roughly relaxed middle lies at 6.00 eV.", "By the potential alone, on structures that it relaxed and with its size corrections, joining hops into one network in the ac plane takes 0.24 eV more than its own easiest path.", "Joining hops into one network in all three directions takes 3.87 eV with a size correction, by a calculation that rests partly on structures which only the potential relaxed. The search tries no hop longer than 6.3 Å, and the 3.87 eV hop is nearly that long, so it may have missed a lower path.", "To the potential this lattice is squeezed, with a mean pressure of 0.9 GPa, which can shift its own values.", "In the supercell the potential has 0.74 eV for the saddle that limits its own easiest path, and on the same structures, with no atom moved, a second potential, PET-OMat, has 0.59 eV.", "The remaining notes are on the crystal's structure and ground state.", "The ground state's band edges weren't searched for again with spin–orbit coupling, so its gap with that may be too wide."]}, "run_times": {"this_property": ["The learned potential PET-MAD, relaxations and nudged elastic bands for a vacancy's hops, then single points of the smaller cell in PET-OMat (127 atoms, at least 11 paths, minima and saddles relaxed again with 255 atoms): 56 min on 16 vCPUs (AMD EPYC).", "The learned potential PET-MAD, finite-difference Hessian to precondition DFT's steps, 6 runs (127 atoms): 1.9 to 2.2 min each on 4 vCPUs (Intel Xeon), summing to 12 min.", "r²SCAN+rVV10 single point, 18 runs (127 atoms, 1 k-point, charged cell): 15 to 38 s each on 16 vCPUs, summing to 7.1 min.", "Together these used 18 vCPU-hours."]}}